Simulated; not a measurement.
{"formula": "CoNi8Cu2", "space_group": "C2/m", "property": "magnetic moments under pressure", "method": {"name": "r²SCAN, from cells of slightly less and more volume with the shape and atoms relaxed, at 0 K", "program": "dft", "known_error": "In our tests of r²SCAN on three strongly magnetic metals, the net moment's fall with pressure was within 12% of the measured one in two of them, but three times too small in YFe₂, and in 29 crystals whose d ln m/d ln V was 1 or more, another meta-GGA found no magnetic order in half, and typically differed by a factor of two in the rest."}, "notes": ["The remaining notes are on the crystal's structure and ground state.", "r²SCAN puts the magnetic metals Cr, Fe and Co too low in energy beside many of their compounds, so one that has been made can seem unstable, most of all where that element is among its competing phases.", "r²SCAN can give a metal moments that are too large, or that the real one lacks, and can choose the wrong order."], "values": {"log_moment_slope_with_log_volume": 0.75, "hydrostatic_bulk_modulus_GPa": 207}, "structure": {"cell": {"a": 12.585, "b": 3.516, "c": 5.5, "beta": 104.9}, "sites": [["Co", "2a", 0, 0, 0], ["Ni", "4i", 0.0884, 0, 0.4494], ["Ni", "4i", 0.1808, 0, 0.9092], ["Ni", "4i", 0.3657, 0, 0.8252], ["Ni", "4i", 0.4565, 0, 0.2726], ["Cu", "4i", 0.2738, 0, 0.3647]], "relaxed_in": "r²SCAN", "starting_structure": "a calculated one from the Alexandria database"}, "ground_state": {"method": "r²SCAN", "program": "dft", "energy_above_hull_meV_per_atom": 34, "magnetic_order": "ferromagnetic"}, "notes_on_the_results": {"notes": ["With 2% less and more volume (steps of 0.02 in ln V), and the shape and atoms relaxed, in the same magnetic order, the pressure changes by +4.34 and −3.93 GPa, which is a bulk modulus of 207 GPa. Each 1% of volume changes a by 0.32%, b by 0.36% and c by 0.32%, and the angles too.", "The integral of the spin density's size, which is 0.82 μB per atom, changes by −1.52% when squeezed and by +1.46% when stretched, so d ln m/d ln V is 0.75. The net moment changes by −0.089 and +0.084 μB per formula unit."]}, "run_times": {"this_property": ["r²SCAN relaxation in a fixed cell, 9 runs (11 atoms, 800 k-points, spin-polarised): from 37 s (1 step) to 2.7 min (3 steps) on 16 vCPUs, summing to 14 min."]}}